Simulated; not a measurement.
{"formula": "BaSrY4O8", "space_group": "Pmc2_1", "property": "effective masses", "method": {"name": "r²SCAN without spin–orbit coupling or phonons, as the bare bands' conductivity masses, averaged over each edge's carriers at 300 K", "program": "The DFT code and BoltzTraP2 26.3.1", "known_error": "We have no test on bands as narrow as its holes', whose masses depend strongly on the functional, and whose real carriers often hop as small polarons, while in our tests the electrons' masses of 12 semiconductors were 8% off HSE06's."}, "notes": ["A carrier's mass is the harmonic mean over directions.", "The distance to the next band is the least at one k-point, among the states within 0.1 eV of the edge.", "The remaining notes are on the crystal's structure and ground state.", "The gap in r²SCAN is typically 20 to 30% too narrow, by our tests."], "values": {"electron_mass_mₑ": 0.78, "electron_masses_by_direction_mₑ": {"along a": 0.43, "along b": 1.3, "along c": 1.3}, "electron_density_of_states_mass_mₑ": 0.86, "effective_density_of_conduction_states_at_300_K_per_cm3": 2e+19, "conduction_bottom_at": "Γ", "distance_to_the_next_conduction_band_eV": 0.31, "hole_mass_mₑ": 3.2, "hole_masses_by_direction_mₑ": {"along b": 2.6, "along a": 3.5, "along c": 3.8}, "hole_density_of_states_mass_mₑ": 3.3, "effective_density_of_valence_states_at_300_K_per_cm3": 1.5e+20, "valence_top_at": "Γ", "distance_to_the_next_valence_band_eV": 0.0}, "structure": {"cell": {"a": 3.432, "b": 12.039, "c": 10.248}, "sites": [["Ba", "2a", 0, 0.1, 0], ["Sr", "2b", 0.5, 0.3987, 0.4934], ["Y", "2a", 0, 0.1428, 0.6709], ["Y", "2a", 0, 0.3628, 0.17], ["Y", "2b", 0.5, 0.1438, 0.3256], ["Y", "2b", 0.5, 0.3658, 0.8209], ["O", "2a", 0, 0.0337, 0.2654], ["O", "2a", 0, 0.2732, 0.3703], ["O", "2a", 0, 0.3304, 0.67], ["O", "2a", 0, 0.4233, 0.9573], ["O", "2b", 0.5, 0.0893, 0.5372], ["O", "2b", 0.5, 0.1793, 0.8165], ["O", "2b", 0.5, 0.2345, 0.129], ["O", "2b", 0.5, 0.4663, 0.2315]], "relaxed_in": "r²SCAN", "starting_structure": "a calculated one from the Materials Project"}, "ground_state": {"method": "r²SCAN", "program": "dft", "energy_above_hull_meV_per_atom": 4, "magnetic_order": "none"}, "run_times": {"this_property": ["r²SCAN single point with band energies, 6 runs (28 atoms, 24 k-points): from 16 s (bands at 18 k-points) to 2.4 min (bands at 320 k-points) on 16 vCPUs (AMD EPYC), summing to 7.8 min.", "BoltzTraP2, band interpolation and Boltzmann transport (28 atoms, 12 bands, 395 irreducible k-points): 14 s on 4 vCPUs (AMD EPYC).", "Together these used 2.1 vCPU-hours."]}}